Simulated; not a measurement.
{"formula": "PbSnVCl6", "space_group": "P-31c", "property": "orbital make-up of the electronic states", "method": {"name": "r²SCAN+U+rVV10 (U = 1 eV on V), with Löwdin's projections of the states", "program": "our DFT code", "known_error": "In our tests on eleven compounds of Cr to Ni, VASP's U, which acts on other orbitals than our DFT code's, gave the d states 1 to 9 points more of the valence edge, in one made the lowest empty state another band's, and moved the d states' centre up by up to 0.4 eV and the anion's p down by up to 0.6 in the five where those were compared, while another choice of orbitals often changes a share by 10 to 60% of itself."}, "notes": ["Our DFT code projects the states on free atoms' orbitals, made orthogonal by Löwdin's method, and our own script averages over energy, so counts and shares are approximate.", "A shell's centre is the mean energy of the middle 80% of its filled states, over all its element's atoms, and its marks are the means around their 10% and 90% points. Its count includes its share of the bonds, so a formally empty shell has one too.", "Energies are from the valence-band top, and states are counted down to −17 eV. A shell may have gaps between its marks, so its centre is a mean and needn't be a level. Weight in a distant band can pull a mark far out, and the centre too.", "The U lowers the filled states of the shell that it acts on and raises the empty ones, so these figures depend on its size.", "The shares of the highest filled and the lowest empty state are means over any states that are degenerate with them. Those within 0.3 eV can differ, since a flatter band nearby can outweigh that state.", "The rest of the states lies in shells that aren't named, such as most elements' outer s, or in no orbital, as between the atoms. Most metals' empty p shells aren't projected on, so their neighbours' counts and shares take in part of that weight.", "These states are calculated without spin–orbit coupling, which would split Pb 6p and Sn 5p.", "The remaining notes are on the crystal's structure and ground state.", "In our tests on five chlorides and bromides, the gap in r²SCAN with a U was up to 1.5 eV too narrow.", "With spin–orbit coupling a gap in r²SCAN+U+rVV10 is usually too narrow, so it needn't be nearer the real one than the gap without.", "r²SCAN+U+rVV10 can choose the wrong magnetic order, or give one to a crystal that really has none."], "caution": "The crystal's structure or ground state is in some doubt; see the notes after the results.", "structure": {"cell": {"a": 6.903, "c": 11.846}, "sites": [["Pb", "2c", "1/3", "2/3", 0.25], ["Sn", "2b", 0, 0, 0], ["V", "2d", "2/3", "1/3", 0.25], ["Cl", "12i", 0.0412, 0.3696, 0.6262]], "relaxed_in": "r²SCAN+U+rVV10 (U = 1 eV on V)", "starting_structure": "a calculated one from the Alexandria database"}, "values": {"filled_shells": {"Pb 6s": {"electrons_per_atom": 2.0, "centre_eV": -7.37, "lower_mark_eV": -9.1, "upper_mark_eV": -2.0}, "Pb 6p": {"electrons_per_atom": 1.2, "centre_eV": null, "lower_mark_eV": null, "upper_mark_eV": -3.3}, "Sn 5s": {"electrons_per_atom": 2.0, "centre_eV": -5.56, "lower_mark_eV": -8.3, "upper_mark_eV": -1.4}, "Sn 5p": {"electrons_per_atom": 1.3, "centre_eV": null, "lower_mark_eV": null, "upper_mark_eV": -3.2}, "V 3d": {"electrons_per_atom": 3.6, "centre_eV": -1.0, "lower_mark_eV": -4.3, "upper_mark_eV": -0.1}, "Cl 3p": {"electrons_per_atom": 5.5, "centre_eV": -3.6, "lower_mark_eV": -5.2, "upper_mark_eV": -2.2}}, "shares_within_0.3_eV_of_the_valence_band_top_percent": {"V 3d": 82, "Cl 3p": 15, "Sn 5p": 1, "Sn 5s": 1, "Pb 6s": 1, "the rest": 1}, "shares_within_0.3_eV_of_the_conduction_band_bottom_percent": {"Sn 5p": 40, "V 3d": 22, "Pb 6p": 19, "Cl 3p": 6, "the rest": 12}, "shares_of_the_highest_filled_state_percent": {"V 3d": 74, "Cl 3p": 21, "Sn 5s": 3, "Pb 6s": 1, "the rest": 1}, "shares_of_the_lowest_empty_state_percent": {"Sn 5p": 43, "Pb 6p": 39, "Cl 3p": 8, "the rest": 11}, "other_spins_edge_below_the_valence_band_top_eV": 0.95, "other_spins_edge_above_the_conduction_band_bottom_eV": 0.05, "top_and_bottom_have_opposite_spins": false}, "ground_state": {"method": "r²SCAN+U+rVV10", "program": "our DFT code", "energy_above_hull_meV_per_atom": 72, "magnetic_order": "ferromagnetic", "kind_of_order_is_decided_in_this_method": false}, "notes_on_the_results": {"notes": ["Part of Pb 6p lies far down, among the s bands, which pull its lower mark down to −15.9 eV, and can pull its centre too, which comes out at −6.09 eV, so neither is given as a value.", "Part of Sn 5p lies far down, among the s bands, which pull its lower mark down to −15.8 eV, and can pull its centre too, which comes out at −6.08 eV, so neither is given as a value.", "The remaining notes are on the crystal's structure and ground state.", "The magnetic order is undecided, since the lowest states are too close to rank with confidence.", "The gap depends on the order: in r²SCAN+U+rVV10 and on the same k-points, another state, with opposed spins and no net moment, has a gap that is 0.12 eV wider."]}, "run_times": {"this_property": ["Our DFT code, r²SCAN+U+rVV10 single point with density of states (18 atoms, 75 k-points, 500-point k-mesh for the density of states, spin-polarised): 33 s on 16 vCPUs (AMD EPYC)."]}}